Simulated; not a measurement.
{"formula": "Zn3GaB6PO12", "space_group": "R3m", "property": "Seebeck coefficient against doping and temperature", "of": {"carriers": "electrons"}, "method": {"name": "Boltzmann equation at a constant relaxation time, on HSE06's bands with spin–orbit coupling, as our own script fitted them to its levels and r²SCAN's", "program": "The DFT code and BoltzTraP2 26.3.1", "known_error": "In our only tests with gaps over 1 eV in r²SCAN, on three oxides and TiCoSb, whose gaps reach 2.2 eV, it fell short of all 14 measured coefficients, typically by a third."}, "notes": ["BoltzTraP2 interpolated the bands from 161 k-points that symmetry leaves distinct, and misses further points near the edges by about 1 meV.", "Each mass is that of one parabolic band with as many electrons and the same conductivity or Seebeck coefficient.", "The values without an axis are for grains of all orientations side by side.", "While one sign of carrier conducts, the coefficient depends on how the relaxation time changes with energy, and not on its length. The second set of values has scattering in proportion to the density of states, which in doped crystals missed measurements by more, nearly always falling short, and sometimes had the wrong sign.", "Doping only moves the Fermi level in the static crystal's bands, which is crude at 10²¹ per cm³. Phonon drag and polarons are left out, and whether the crystal can be so doped or so heated isn't calculated.", "The remaining notes are on the crystal's structure and ground state.", "The gap in r²SCAN is typically 20 to 30% too narrow, by our tests."], "caution": "Some of these results are doubtful; see the notes after them.", "structure": {"cell": {"a": 10.799, "c": 6.58}, "sites": [["Zn", "9b", 0.1115, 0.8885, 0], ["Ga", "3a", 0, 0, 0.4594], ["B", "18c", 0.0835, 0.4147, 0.2781], ["P", "3a", 0, 0, 0.1196], ["O", "9b", 0.0917, 0.9083, 0.5885], ["O", "9b", 0.1906, 0.8094, 0.1999], ["O", "18c", 0.0501, 0.3821, 0.494]], "relaxed_in": "r²SCAN", "starting_structure": "a calculated one from the Materials Project"}, "values": {"net_doping_per_cm3": [1e+18, 1e+19, 1e+20, 1e+21], "seebeck_coefficient_microvolt_per_K": {"300 K": [-423, -232, -81, -33], "600 K": [-519, -323, -147, -63], "900 K": [-585, -388, -204, -89]}, "seebeck_coefficient_with_scattering_by_density_of_states_microvolt_per_K": {"300 K": [-368, -181, -43, 41], "600 K": [-457, -262, -87, 28], "900 K": [-511, -314, -128, 5]}, "seebeck_coefficient_by_axis_microvolt_per_K": {"a": {"300 K": [-420, -228, -75, 9], "600 K": [-508, -312, -132, 0], "900 K": [-559, -362, -173, -16]}, "c": {"300 K": [-427, -236, -86, -52], "600 K": [-531, -335, -163, -91], "900 K": [-609, -413, -232, -118]}}, "conductivity_over_relaxation_time_1e18_per_ohm_m_s": {"300 K": [0.047, 0.47, 4.2, 22], "600 K": [0.042, 0.42, 3.8, 21], "900 K": [0.036, 0.35, 3.2, 19]}, "conductivity_over_relaxation_time_by_axis_1e18_per_ohm_m_s": {"a": {"300 K": [0.039, 0.39, 3.3, 10], "600 K": [0.034, 0.33, 2.9, 9.4], "900 K": [0.026, 0.26, 2.3, 8.2]}, "c": {"300 K": [0.063, 0.62, 6.0, 46], "600 K": [0.06, 0.59, 5.7, 44], "900 K": [0.055, 0.54, 5.2, 41]}}, "fermi_level_above_the_conduction_band_bottom_eV": {"300 K": [-0.06, 0.0, 0.12, 0.4], "600 K": [-0.18, -0.06, 0.1, 0.37], "900 K": [-0.33, -0.15, 0.05, 0.34]}, "conductivity_mass_in_electron_masses": {"300 K": [0.6, 0.61, 0.67, 1.3], "600 K": [0.67, 0.67, 0.74, 1.4], "900 K": [0.79, 0.8, 0.87, 1.5]}, "seebeck_mass_in_electron_masses": {"300 K": [0.58, 0.58, 0.6, 1.1], "600 K": [0.61, 0.61, 0.64, 1.1], "900 K": [0.68, 0.68, 0.72, 1.0]}, "highest_power_factor_over_relaxation_time_1e10_W_per_m_K2_s": {"300 K": 3.1, "600 K": 8.3, "900 K": 16}, "doping_at_that_power_factor_per_cm3": {"300 K": 4e+19, "600 K": 1e+21, "900 K": 5e+20}, "seebeck_coefficient_at_that_power_factor_microvolt_per_K": {"300 K": -137, "600 K": -63, "900 K": -115}, "with_a_coefficient_of_at_least_100_microvolt_per_K": {"highest_power_factor_over_relaxation_time_1e10_W_per_m_K2_s": {"600 K": 8.3}, "doping_at_that_power_factor_per_cm3": {"600 K": 1e+20}, "seebeck_coefficient_at_that_power_factor_microvolt_per_K": {"600 K": -135}}, "gap_of_these_bands_eV": 5.73}, "ground_state": {"method": "r²SCAN", "program": "dft", "energy_above_hull_meV_per_atom": 0, "magnetic_order": "none"}, "notes_on_the_results": {"notes": ["The bands are r²SCAN's, corrected by a fit to HSE06's own levels at 36 k-points. Near the edges the fit misses a point that is left out of it by about 1 meV, on average.", "The bands have a gap of 5.73 eV, against a gap of 4.80 eV in r²SCAN with spin–orbit coupling.", "Within 0.3 eV of their bottom, the conduction bands have minima at Γ (one valley).", "The highest power factor is sought among the dopings of 10¹⁷ to 10²¹ per cm³ that give the coefficient the carriers' own sign, and leave the Fermi level within 0.5 eV of the gap. At 600 K it is still rising at one of those limits. At 600 K its coefficient is under 100 μV/K in size, so the carriers' own conduction of heat would leave a poor thermoelectric."]}, "run_times": {"this_property": ["r²SCAN+SOC single point with band energies, 6 runs (23 atoms, 54 k-points): from 13 s (bands at 4 k-points) to 45 s (bands at 62 k-points) on 16 vCPUs (AMD EPYC), summing to 2.9 min.", "Gaussian-process model of a hybrid's correction to the bands, 3 runs: 1 to 2 s each on 4 vCPUs, summing to 5 s.", "HSE06+SOC single point with band energies, 3 runs (23 atoms, 3×3×3 k-mesh, light settings): from 5.0 min (bands at 9 k-points) to 5.7 min (bands at 12 k-points) on 16 vCPUs (AMD EPYC), summing to 16 min.", "BoltzTraP2, band interpolation and Boltzmann transport (23 atoms, 10 bands, 161 irreducible k-points): 5 s on 4 vCPUs (Intel Xeon).", "BoltzTraP2, band interpolation and search for valleys (23 atoms, 10 bands, 161 irreducible k-points): 2 s on 4 vCPUs (Intel Xeon).", "Together these used 4.9 vCPU-hours."]}}